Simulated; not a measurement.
{"formula": "SiC", "space_group": "R3m", "property": "effective masses", "method": {"name": "r²SCAN without spin–orbit coupling or phonons, as the bare bands' conductivity masses, averaged over each edge's carriers at 300 K", "program": "Our DFT code and BoltzTraP2 26.3.1", "known_error": "In our tests against HSE06 with spin–orbit coupling, r²SCAN's mean masses were 8% off for the electrons of 12 semiconductors and 13% off for the holes of nine, which were mostly too light."}, "notes": ["A carrier's mass is the harmonic mean over directions.", "The distance to the next band is the least at one k-point, among the states within 0.1 eV of the edge.", "Coordinates of k are in the reciprocal axes of the conventional cell.", "The remaining notes are on the crystal's structure and ground state.", "The gap in r²SCAN is typically 20 to 30% too narrow, by our tests."], "caution": "The crystal's structure or ground state is in some doubt; see the notes after the results.", "structure": {"cell": {"a": 3.078, "c": 68.004}, "sites": [["Si", "3a", 0, 0, 0], ["Si", "3a", 0, 0, 0.0741], ["Si", "3a", 0, 0, 0.1482], ["Si", "3a", 0, 0, 0.2223], ["Si", "3a", 0, 0, 0.2963], ["Si", "3a", 0, 0, 0.4445], ["Si", "3a", 0, 0, 0.5926], ["Si", "3a", 0, 0, 0.7037], ["Si", "3a", 0, 0, 0.8519], ["C", "3a", 0, 0, 0.0278], ["C", "3a", 0, 0, 0.1019], ["C", "3a", 0, 0, 0.1759], ["C", "3a", 0, 0, 0.25], ["C", "3a", 0, 0, 0.3241], ["C", "3a", 0, 0, 0.4723], ["C", "3a", 0, 0, 0.6205], ["C", "3a", 0, 0, 0.7316], ["C", "3a", 0, 0, 0.8797]], "relaxed_in": "r²SCAN", "starting_structure": "a measured one from the Crystallography Open Database"}, "values": {"electron_mass_mₑ": 0.44, "electron_masses_by_direction_mₑ": {"in the ab plane": 0.34, "along c": 1.1}, "electron_density_of_states_mass_mₑ": 0.98, "effective_density_of_conduction_states_at_300_K_per_cm3": 2.4e+19, "conduction_bottom_at": "zone-boundary point k = (0, 0.5, 1)", "distance_to_the_next_conduction_band_eV": 0.3, "hole_mass_mₑ": 1.4, "hole_masses_by_direction_mₑ": {"in the ab plane": 1.2, "along c": 2.0}, "hole_density_of_states_mass_mₑ": 2.3, "effective_density_of_valence_states_at_300_K_per_cm3": 8.8e+19, "valence_top_at": "Γ", "distance_to_the_next_valence_band_eV": 0.0}, "measured": ["Measured on SiC (alpha, wurtzite, P63mc): electron mass 0.6 m_e (300 K).", "Measured on SiC (4H, P63mc): electron mass 0.42 m_e (in the basal plane, axially averaged analysis, ODCR).", "Measured on SiC (4H, P63mc): electron mass 0.29 m_e (along c, axially averaged analysis, ODCR).", "Measured on SiC (6H, P63mc): electron mass 0.42 m_e (in the basal plane, 300 K, average perpendicular to c).", "Measured on SiC (4H, P63mc): electron mass 0.33 m_e (along c, 298 K).", "Measured on SiC (4H, P63mc): electron mass 0.42 m_e (in the basal plane, 298 K).", "Measured on SiC (4H, P63mc): electron mass 0.32 m_e (along c).", "Measured on SiC (phase not stated): hole mass 1 m_e (mean value).", "Measured on SiC (4H, P63mc): hole mass 0.66 m_e (in the basal plane).", "Measured on SiC (4H, P63mc): hole mass 1.75 m_e (along c).", "Measured on SiC (4H, P63mc): hole mass 0.66 m_e (in the basal plane, 298 K).", "Measured on SiC (6H, P63mc): hole mass 1.85 m_e (along c, 298 K).", "Measured on SiC (α, P63mc): hole mass 1 m_e (weighted average).", "Measured on SiC (6H, P63mc): hole mass 1.85 m_e (along c)."], "ground_state": {"method": "r²SCAN", "program": "our DFT code", "energy_above_hull_meV_per_atom": 0, "magnetic_order": "none"}, "notes_on_the_results": {"notes": ["Two bands meet at the valence top.", "The remaining notes are on the crystal's structure and ground state.", "Another structure of this formula is level with the crystal within the error of its estimate. The estimate rests on a stored DFT result in VASP's r²SCAN, shifted by a fit to the scale of our DFT code's r²SCAN. Only the shift depends on a structure that a learned potential relaxed."]}, "run_times": {"this_property": ["Our DFT code, r²SCAN single point with band energies (18 atoms, 64 k-points, bands at 40 k-points): 12 s on 4 vCPUs (AMD EPYC).", "Our DFT code, r²SCAN single point with band energies, 5 runs (18 atoms, 64 k-points): from 10 s (bands at 140 k-points) to 16 s (bands at 320 k-points) on 16 vCPUs (AMD EPYC), summing to 67 s.", "BoltzTraP2, band interpolation and Boltzmann transport (18 atoms, 13 bands, 643 irreducible k-points): 39 s on 4 vCPUs (AMD EPYC).", "Together these used 21 vCPU-minutes."]}}